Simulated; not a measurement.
{"formula": "Y5Cu2Bi", "space_group": "I4/mcm", "property": "optical response and colour of a metal", "method": {"name": "r²SCAN", "program": "dft", "known_error": "In our tests on 21 metals, its reflectance near 633 nm missed the measured one by 4 percentage points in the median, but by 19 to 28 in copper, TiN and AuAl₂, and in an earlier test by 38 in VN."}, "notes": ["The spectrum is that of independent particles, without local fields or spin–orbit coupling. The free electrons' damping isn't calculated, but taken as 0.1 eV. The transitions between bands are smeared by 0.1 eV, and their lifetimes, which would smooth peaks and dips, are left out.", "A reflectance is a flat surface's at normal incidence, and the colour is that of its mirror reflection in daylight. They and ε are means over polarisations. The film is free-standing and has that mean ε, and the sunlight is AM1.5G. The sphere is far smaller than the wavelength, and a value for a range is a mean over photon energy. The dip is the lowest clear local minimum from 390 to 750 nm, and its place is only rough.", "r²SCAN puts the filled d bands of Cu too high, so any transitions from them begin too low, in a true metal by some tenths of an eV.", "The lowest plasmon is taken as the first energy at which ε₁ rises through zero with an ε₂ under 2, or under 5 if that zero is sharp. The strongest peak of energy loss can lie far higher. Over 8 eV ε₁ often grazes zero, so the plasmon can be many eV wide, and another zero could have counted. Its energy hasn't been tested against measurement."], "structure": {"cell": {"a": 7.967, "c": 13.043}, "sites": [["Y", "4c", 0, 0, 0], ["Y", "16l", 0.154, 0.654, 0.1388], ["Cu", "8h", 0.3684, 0.8684, 0], ["Bi", "4a", 0, 0, 0.25]], "relaxed_in": "r²SCAN", "starting_structure": "a calculated one from the Alexandria database"}, "values": {"unscreened_plasma_energy_of_free_electrons_eV": 2.12, "least_unscreened_plasma_energy_over_polarisations_eV": 1.98, "polarisation_of_plasmon_and_onset": "along c", "lowest_plasmon_eV": 13.06, "interband_onset_eV": null, "reflectance_percent": {"450 nm": 34, "550 nm": 41, "633 nm": 53, "650 nm": 54}, "permittivity_at_633_nm": {"ε1": -4.3, "ε2": 12}, "dip_in_reflectance": {"wavelength_nm": 440, "reflectance_percent": 34}, "interband_ε2": {"0.5 eV": 60, "0.75 eV": 46, "1 eV": 37, "1.25 eV": 25, "1.5 eV": 20, "2 eV": 12, "3 eV": 8.8, "5 eV": 6.8}, "plasmonic_quality_−ε1/ε2_at_633_nm": 0.35, "colour_CIELAB": {"L*": 72, "a*": 8, "b*": 12, "C*": 14}, "sunlight_absorbed_by_an_opaque_piece_percent": 47, "daylight_through_a_10_nm_film_percent": 45, "width_of_hyperbolic_range_eV": 0.0, "absorption_of_a_small_sphere_in_water_um2_per_um3": {"400 to 700 nm": 23, "700 to 1350 nm": 6.7}, "mean_interband_ε2_from_800_to_2500_nm": 36}, "ground_state": {"method": "r²SCAN", "program": "dft", "energy_above_hull_meV_per_atom": 2, "magnetic_order": "none"}, "notes_on_the_results": {"notes": ["The free electrons' plasma energy is 2.12 eV (2.0 across c and 2.4 along c). The plasmon is given for light polarised along c, where the crystal conducts best. That polarisation's ε₁ first rises through zero at 2.58 eV, but with an ε₂ of 6.5 that is too damped to count as a plasmon. The lowest zero that is sharp, or has little loss, is the plasmon at 13.06 eV.", "Up to 8 eV, the mean ε₂ of the transitions between bands has a local peak of 11 at 4.0 eV. For light polarised along c, the ε₂ of the transitions between bands is already over 1 at 0.3 eV, the lowest energy that is looked at, so no onset is given. A clear window, in which it stays under 1 just above the plasmon, is looked for only where the plasmon lies under 5 eV.", "At 633 nm, by axis, ε is −3.1 + 10i across c and −6.8 + 17i along c. Depending on the polarisation, it reflects 50% across c and 60% along c, a contrast of 10 points.", "Between 0.5 and 5 eV, a small sphere of it in water absorbs with its most prominent peak at 2.22 eV, where its cross-section for each volume is 27 μm² per μm³ and ε is −0.08 + 6.9i for the polarisation that absorbs most. By 5 eV that cross-section has risen further, to 66. The sphere's plasmon needs ε₁ near −3.5 and a small ε₂.", "From 0.32 eV to 0.82 eV, ε₁ is negative for one polarisation and positive for another, and that is the widest of several such stretches. But to count as hyperbolic it has to be larger in size than ε₂ in both, and no such range is 0.05 eV wide. Within that stretch it comes nearest at 0.55 eV, where ε is 8.2 + 57i across c and −9.0 + 62i along c."]}, "run_times": {"this_property": ["r²SCAN single point with independent-particle optics (16 atoms, 144 k-points, 36-point k-mesh for the optics, 273 bands, k·p interpolation between the k-points): 3.6 min on 4 vCPUs (AMD EPYC)."]}}